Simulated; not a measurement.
{"material": "amorphous B₀.₈Ti₀.₂O₁.₆ on GaN", "family": "amorphous insulators on GaN and silicon carbide", "design": {"channel": "GaN", "host": "B", "guest": "Ti", "share": 0.2, "nitrogen": 0}, "what": "one periodic stack of amorphous B₀.₈Ti₀.₂O₁.₆ and GaN(0001), with two interfaces", "formula": "Ga120Ti10B40H18N120O89", "method": "Quenched from the melt with the learned potential PET-MAD, and partly relaxed in r²SCAN with the channel's inner planes held. The barriers use this stack's line-up, HSE06 edges for the channel, and dielectric-dependent PBE0 edges for the vibrating glass. The channel is two mirrored halves, whose backs are capped with hydrogen and face each other across a gap.", "check_against_measurements": {"summary": "Barriers for holes were compared with 18 photoemission values from three groups, mostly of simple oxides on GaN. A change of insulator within one group's values was 0.63 eV off, against 1.03 eV for predicting no change, but among the metal oxides alone it was hardly better than predicting no change. Barriers for electrons failed the same check (1.6 eV off, no better than no change), and oxynitrides, the interface's own dipole and the other properties are unchecked.", "properties": {"barrier for holes": {"bar": "missed, with an error in a change of 0.63 eV, where 0.5 was allowed and predicting no change gives 1.03", "least_change_taken_as_resolved": "0.65 eV"}}, "failed": {"barrier for electrons": "an error in a change of 1.63 eV, against a bar of 0.50 and 1.60 for predicting no change"}}, "known_limit": "Against 12 measured cases on GaN and SiC, ten of this method's conduction edges were within about 0.8 eV, as often high as low. MgO's was about 3 eV too low, and that of an oxide of Al and Ti 1.5 eV too high. So a change in the barrier for electrons between insulators was no better than predicting none.", "caveats": ["By our own rule, a cell is partly crystallised if its cations' strongest Bragg peak is over half a perfect crystal's. Glassy ones have 0.15 to 0.4 of it, and some lie between.", "The hybrid's gaps of these glasses can miss those of real films by about 2 eV either way. Silica's is 9.9 eV against a measured 8.9 (Afanas'ev and Stesmans, 2000), and MgO's barriers on GaN are 2.3 eV for holes and 0.1 for electrons, against a measured 1.2 and 2.8 (Supardan and colleagues, 2019)."], "quench_ps": 13.8, "partly_crystallised": false, "strongest_bragg_peak_of_the_cations": 0.181, "barriers_ev": {"electrons": 2.116, "holes": 2.12}, "r2scan_gap_at_one_k_point_ev": 2.329, "largest_force_left_ev_angstrom": 0.191, "structure_from_learned_potential": {"lattice_angstrom": [[9.567, 5.524, 0.0], [-9.567, 5.524, 0.0], [0.0, 0.0, 49.303]], "sites_fractional": [["Ga", 0.9997, 0.4913, 0.5708], ["Ga", 0.1634, 0.8274, 0.5681], ["Ga", 0.9977, 0.9896, 0.5721], ["Ga", 0.1585, 0.3237, 0.5689], ["Ga", 0.3314, 0.6683, 0.5664], ["Ga", 0.3304, 0.1667, 0.5688], ["Ga", 0.4932, 0.4942, 0.5693], ["Ga", 0.6644, 0.8255, 0.5689], ["Ga", 0.5006, 0.0007, 0.566], ["Ga", 0.6603, 0.3344, 0.5679], ["Ga", 0.8314, 0.666, 0.568], ["Ga", 0.8286, 0.1608, 0.5688], ["N", 0.1617, 0.6595, 0.5554], ["N", 0.3318, 0.9983, 0.5567], ["N", 0.1601, 0.1573, 0.5562], ["N", 0.3265, 0.4974, 0.557], ["N", 0.5, 0.8333, 0.5543], ["N", 0.495, 0.3313, 0.5541], ["N", 0.6588, 0.659, 0.5556], ["N", 0.8316, 0.9938, 0.5575], ["N", 0.6647, 0.1684, 0.5556], ["N", 0.8341, 0.4972, 0.5574], ["N", 0.001, 0.83, 0.555], ["N", 0.9941, 0.3246, 0.5555], ["Ga", 0.1653, 0.6653, 0.5162], ["Ga", 0.3327, 0.0002, 0.5165], ["Ga", 0.1652, 0.1646, 0.5169], ["Ga", 0.3326, 0.4991, 0.5167], ["Ga", 0.5006, 0.8333, 0.5155], ["Ga", 0.4993, 0.3332, 0.5158], ["Ga", 0.6653, 0.6653, 0.5164], ["Ga", 0.8341, 0.9991, 0.5173], ["Ga", 0.6671, 0.1676, 0.516], ["Ga", 0.8343, 0.5, 0.5171], ["Ga", 0.0003, 0.8338, 0.5163], ["Ga", 0.9995, 0.3326, 0.5165], ["N", 0.0, 0.5, 0.5034], ["N", 0.1667, 0.8333, 0.5034], ["N", 0.0, 0.0, 0.5034], ["N", 0.1667, 0.3333, 0.5034], ["N", 0.3333, 0.6667, 0.5034], ["N", 0.3333, 0.1667, 0.5034], ["N", 0.5, 0.5, 0.5034], ["N", 0.6667, 0.8333, 0.5034], ["N", 0.5, 0.0, 0.5034], ["N", 0.6667, 0.3333, 0.5034], ["N", 0.8333, 0.6667, 0.5034], ["N", 0.8333, 0.1667, 0.5034], ["Ga", 0.0, 0.5, 0.4637], ["Ga", 0.1667, 0.8333, 0.4637], ["Ga", 0.0, 0.0, 0.4637], ["Ga", 0.1667, 0.3333, 0.4637], ["Ga", 0.3333, 0.6667, 0.4637], ["Ga", 0.3333, 0.1667, 0.4637], ["Ga", 0.5, 0.5, 0.4637], ["Ga", 0.6667, 0.8333, 0.4637], ["Ga", 0.5, 0.0, 0.4637], ["Ga", 0.6667, 0.3333, 0.4637], ["Ga", 0.8333, 0.6667, 0.4637], ["Ga", 0.8333, 0.1667, 0.4637], ["N", 0.1667, 0.6667, 0.4507], ["N", 0.3333, 1.0, 0.4507], ["N", 0.1667, 0.1667, 0.4507], ["N", 0.3333, 0.5, 0.4507], ["N", 0.5, 0.8333, 0.4507], ["N", 0.5, 0.3333, 0.4507], ["N", 0.6667, 0.6667, 0.4507], ["N", 0.8333, 1.0, 0.4507], ["N", 0.6667, 0.1667, 0.4507], ["N", 0.8333, 0.5, 0.4507], ["N", 0.0, 0.8333, 0.4507], ["N", 1.0, 0.3333, 0.4507], ["Ga", 0.1667, 0.6667, 0.411], ["Ga", 0.3333, 1.0, 0.411], ["Ga", 0.1667, 0.1667, 0.411], ["Ga", 0.3333, 0.5, 0.411], ["Ga", 0.5, 0.8333, 0.411], ["Ga", 0.5, 0.3333, 0.411], ["Ga", 0.6667, 0.6667, 0.411], ["Ga", 0.8333, 1.0, 0.411], ["Ga", 0.6667, 0.1667, 0.411], ["Ga", 0.8333, 0.5, 0.411], ["Ga", 0.0, 0.8333, 0.411], ["Ga", 1.0, 0.3333, 0.411], ["N", 0.0, 0.5, 0.3981], ["N", 0.1667, 0.8333, 0.3981], ["N", 0.0, 0.0, 0.3981], ["N", 0.1667, 0.3333, 0.3981], ["N", 0.3333, 0.6667, 0.3981], ["N", 0.3333, 0.1667, 0.3981], ["N", 0.5, 0.5, 0.3981], ["N", 0.6667, 0.8333, 0.3981], ["N", 0.5, 0.0, 0.3981], ["N", 0.6667, 0.3333, 0.3981], ["N", 0.8333, 0.6667, 0.3981], ["N", 0.8333, 0.1667, 0.3981], ["Ga", 0.0, 0.5, 0.3584], ["Ga", 0.1667, 0.8333, 0.3584], ["Ga", 0.0, 0.0, 0.3584], ["Ga", 0.1667, 0.3333, 0.3584], ["Ga", 0.3333, 0.6667, 0.3584], ["Ga", 0.3333, 0.1667, 0.3584], ["Ga", 0.5, 0.5, 0.3584], ["Ga", 0.6667, 0.8333, 0.3584], ["Ga", 0.5, 0.0, 0.3584], ["Ga", 0.6667, 0.3333, 0.3584], ["Ga", 0.8333, 0.6667, 0.3584], ["Ga", 0.8333, 0.1667, 0.3584], ["N", 0.1667, 0.6667, 0.3454], ["N", 0.3333, 1.0, 0.3454], ["N", 0.1667, 0.1667, 0.3454], ["N", 0.3333, 0.5, 0.3454], ["N", 0.5, 0.8333, 0.3454], ["N", 0.5, 0.3333, 0.3454], ["N", 0.6667, 0.6667, 0.3454], ["N", 0.8333, 1.0, 0.3454], ["N", 0.6667, 0.1667, 0.3454], ["N", 0.8333, 0.5, 0.3454], ["N", 0.0, 0.8333, 0.3454], ["N", 1.0, 0.3333, 0.3454], ["H", 0.3333, 1.0, 0.3247], ["H", 0.1667, 0.1667, 0.3247], ["H", 0.3333, 0.5, 0.3247], ["H", 0.5, 0.8333, 0.3247], ["H", 0.6667, 0.6667, 0.3247], ["H", 0.6667, 0.1667, 0.3247], ["H", 0.8333, 0.5, 0.3247], ["H", 0.0, 0.8333, 0.3247], ["H", 1.0, 0.3333, 0.3247], ["Ga", 0.9985, 0.4984, 0.0059], ["Ga", 0.1636, 0.8345, 0.9998], ["Ga", 0.0002, 0.9995, 0.0002], ["Ga", 0.169, 0.3268, 0.9992], ["Ga", 0.3299, 0.6663, 0.0], ["Ga", 0.3322, 0.1648, 0.0042], ["Ga", 0.4948, 0.4952, 0.0001], ["Ga", 0.6672, 0.8415, 0.998], ["Ga", 0.4938, 0.001, 0.9991], ["Ga", 0.666, 0.3284, 0.001], ["Ga", 0.832, 0.6664, 0.9967], ["Ga", 0.8305, 0.1616, 0.0002], ["N", 0.1632, 0.667, 0.0132], ["N", 0.3292, 0.9969, 0.0154], ["N", 0.1651, 0.1641, 0.0155], ["N", 0.33, 0.4978, 0.0127], ["N", 0.497, 0.8343, 0.0121], ["N", 0.5002, 0.3327, 0.0139], ["N", 0.6646, 0.6675, 0.0102], ["N", 0.8349, 0.9986, 0.0138], ["N", 0.6644, 0.1627, 0.0135], ["N", 0.832, 0.5008, 0.0126], ["N", 0.9943, 0.8287, 0.0122], ["N", 0.0017, 0.3317, 0.0118], ["Ga", 0.168, 0.6688, 0.0532], ["Ga", 0.3333, 0.9993, 0.0536], ["Ga", 0.1659, 0.1659, 0.0537], ["Ga", 0.3328, 0.4993, 0.0523], ["Ga", 0.5005, 0.8343, 0.0518], ["Ga", 0.4999, 0.3334, 0.0532], ["Ga", 0.6672, 0.6679, 0.0512], ["Ga", 0.8337, 0.9992, 0.0526], ["Ga", 0.6657, 0.1652, 0.0526], ["Ga", 0.8319, 0.501, 0.0529], ["Ga", 0.9993, 0.833, 0.0519], ["Ga", 0.0005, 0.3312, 0.0528], ["N", 0.0, 0.5, 0.0657], ["N", 0.1667, 0.8333, 0.0657], ["N", 0.0, 0.0, 0.0657], ["N", 0.1667, 0.3333, 0.0657], ["N", 0.3333, 0.6667, 0.0657], ["N", 0.3333, 0.1667, 0.0657], ["N", 0.5, 0.5, 0.0657], ["N", 0.6667, 0.8333, 0.0657], ["N", 0.5, 0.0, 0.0657], ["N", 0.6667, 0.3333, 0.0657], ["N", 0.8333, 0.6667, 0.0657], ["N", 0.8333, 0.1667, 0.0657], ["Ga", 0.0, 0.5, 0.1054], ["Ga", 0.1667, 0.8333, 0.1054], ["Ga", 0.0, 0.0, 0.1054], ["Ga", 0.1667, 0.3333, 0.1054], ["Ga", 0.3333, 0.6667, 0.1054], ["Ga", 0.3333, 0.1667, 0.1054], ["Ga", 0.5, 0.5, 0.1054], ["Ga", 0.6667, 0.8333, 0.1054], ["Ga", 0.5, 0.0, 0.1054], ["Ga", 0.6667, 0.3333, 0.1054], ["Ga", 0.8333, 0.6667, 0.1054], ["Ga", 0.8333, 0.1667, 0.1054], ["N", 0.1667, 0.6667, 0.1183], ["N", 0.3333, 1.0, 0.1183], ["N", 0.1667, 0.1667, 0.1183], ["N", 0.3333, 0.5, 0.1183], ["N", 0.5, 0.8333, 0.1183], ["N", 0.5, 0.3333, 0.1183], ["N", 0.6667, 0.6667, 0.1183], ["N", 0.8333, 1.0, 0.1183], ["N", 0.6667, 0.1667, 0.1183], ["N", 0.8333, 0.5, 0.1183], ["N", 0.0, 0.8333, 0.1183], ["N", 1.0, 0.3333, 0.1183], ["Ga", 0.1667, 0.6667, 0.158], ["Ga", 0.3333, 1.0, 0.158], ["Ga", 0.1667, 0.1667, 0.158], ["Ga", 0.3333, 0.5, 0.158], ["Ga", 0.5, 0.8333, 0.158], ["Ga", 0.5, 0.3333, 0.158], ["Ga", 0.6667, 0.6667, 0.158], ["Ga", 0.8333, 1.0, 0.158], ["Ga", 0.6667, 0.1667, 0.158], ["Ga", 0.8333, 0.5, 0.158], ["Ga", 0.0, 0.8333, 0.158], ["Ga", 1.0, 0.3333, 0.158], ["N", 0.0, 0.5, 0.171], ["N", 0.1667, 0.8333, 0.171], ["N", 0.0, 0.0, 0.171], ["N", 0.1667, 0.3333, 0.171], ["N", 0.3333, 0.6667, 0.171], ["N", 0.3333, 0.1667, 0.171], ["N", 0.5, 0.5, 0.171], ["N", 0.6667, 0.8333, 0.171], ["N", 0.5, 0.0, 0.171], ["N", 0.6667, 0.3333, 0.171], ["N", 0.8333, 0.6667, 0.171], ["N", 0.8333, 0.1667, 0.171], ["Ga", 0.0, 0.5, 0.2107], ["Ga", 0.1667, 0.8333, 0.2107], ["Ga", 0.0, 0.0, 0.2107], ["Ga", 0.1667, 0.3333, 0.2107], ["Ga", 0.3333, 0.6667, 0.2107], ["Ga", 0.3333, 0.1667, 0.2107], ["Ga", 0.5, 0.5, 0.2107], ["Ga", 0.6667, 0.8333, 0.2107], ["Ga", 0.5, 0.0, 0.2107], ["Ga", 0.6667, 0.3333, 0.2107], ["Ga", 0.8333, 0.6667, 0.2107], ["Ga", 0.8333, 0.1667, 0.2107], ["N", 0.1667, 0.6667, 0.2237], ["N", 0.3333, 1.0, 0.2237], ["N", 0.1667, 0.1667, 0.2237], ["N", 0.3333, 0.5, 0.2237], ["N", 0.5, 0.8333, 0.2237], ["N", 0.5, 0.3333, 0.2237], ["N", 0.6667, 0.6667, 0.2237], ["N", 0.8333, 1.0, 0.2237], ["N", 0.6667, 0.1667, 0.2237], ["N", 0.8333, 0.5, 0.2237], ["N", 0.0, 0.8333, 0.2237], ["N", 1.0, 0.3333, 0.2237], ["H", 0.3333, 1.0, 0.2444], ["H", 0.1667, 0.1667, 0.2444], ["H", 0.3333, 0.5, 0.2444], ["H", 0.5, 0.8333, 0.2444], ["H", 0.6667, 0.6667, 0.2444], ["H", 0.6667, 0.1667, 0.2444], ["H", 0.8333, 0.5, 0.2444], ["H", 0.0, 0.8333, 0.2444], ["H", 1.0, 0.3333, 0.2444], ["B", 0.8039, 0.2848, 0.8855], ["O", 0.4981, 0.8416, 0.677], ["O", 0.4486, 0.0337, 0.9648], ["O", 0.1728, 0.802, 0.6045], ["Ti", 0.7889, 0.7049, 0.7085], ["B", 0.9199, 0.8123, 0.6177], ["O", 0.1632, 0.919, 0.8308], ["O", 0.7211, 0.9947, 0.824], ["B", 0.0341, 0.3545, 0.799], ["O", 0.2132, 0.2899, 0.9651], ["B", 0.4122, 0.9898, 0.8831], ["O", 0.8225, 0.1531, 0.964], ["B", 0.7168, 0.3122, 0.7786], ["O", 0.3977, 0.7097, 0.7682], ["O", 0.2137, 0.0076, 0.7671], ["O", 0.6585, 0.6304, 0.9317], ["O", 0.1786, 0.5346, 0.8862], ["O", 0.7108, 0.3266, 0.6823], ["O", 0.9936, 0.9468, 0.6081], ["O", 0.9665, 0.2875, 0.8223], ["B", 0.5816, 0.2326, 0.9082], ["Ti", 0.3487, 0.6931, 0.8886], ["B", 0.2449, 0.8871, 0.8464], ["B", 0.1771, 0.1527, 0.9626], ["O", 0.7851, 0.5275, 0.6427], ["O", 0.1338, 0.2787, 0.6054], ["O", 0.3642, 0.4193, 0.7206], ["O", 0.0477, 0.0418, 0.9644], ["O", 0.7915, 0.6736, 0.7743], ["O", 0.879, 0.0477, 0.7875], ["O", 0.7291, 0.0379, 0.9233], ["O", 0.6726, 0.3286, 0.9644], ["O", 0.4848, 0.3309, 0.6433], ["O", 0.2608, 0.0546, 0.7196], ["O", 0.3533, 0.2006, 0.6055], ["B", 0.5104, 0.8454, 0.6072], ["O", 0.6693, 0.9842, 0.7109], ["O", 0.5326, 0.2981, 0.9252], ["B", 0.614, 0.7705, 0.8742], ["O", 0.1981, 0.8795, 0.9639], ["Ti", 0.2136, 0.6393, 0.7762], ["O", 0.108, 0.553, 0.7478], ["O", 0.618, 0.907, 0.757], ["O", 0.3638, 0.992, 0.8572], ["O", 0.9695, 0.1792, 0.6511], ["O", 0.9326, 0.3924, 0.6601], ["B", 0.7407, 0.9556, 0.9048], ["O", 0.6028, 0.804, 0.6048], ["O", 0.1242, 0.3154, 0.7223], ["O", 0.4041, 0.6605, 0.921], ["O", 0.4571, 0.777, 0.7223], ["B", 0.8642, 0.6512, 0.656], ["O", 0.7966, 0.1609, 0.6055], ["O", 0.8959, 0.3803, 0.7087], ["O", 0.1902, 0.7913, 0.7844], ["O", 0.5438, 0.9874, 0.6061], ["O", 0.5411, 0.3566, 0.7187], ["B", 0.556, 0.5593, 0.9492], ["O", 0.7467, 0.2122, 0.8619], ["O", 0.5343, 0.4382, 0.9616], ["O", 0.2728, 0.8857, 0.6921], ["O", 0.9895, 0.6779, 0.828], ["B", 0.49, 0.7958, 0.7494], ["O", 0.22, 0.4311, 0.6455], ["O", 0.0304, 0.4639, 0.6061], ["O", 0.9659, 0.8468, 0.803], ["Ti", 0.0863, 0.4542, 0.7176], ["O", 0.7977, 0.541, 0.7382], ["B", 0.3142, 0.0049, 0.9623], ["B", 0.3889, 0.6471, 0.948], ["B", 0.8096, 0.7884, 0.8974], ["O", 0.2991, 0.1315, 0.9645], ["B", 0.8014, 0.6729, 0.9354], ["O", 0.4793, 0.6872, 0.866], ["O", 0.8526, 0.665, 0.9597], ["O", 0.6809, 0.263, 0.7524], ["B", 0.0438, 0.4673, 0.8782], ["Ti", 0.7065, 0.3639, 0.7218], ["O", 0.9907, 0.2868, 0.7742], ["B", 0.2523, 0.7647, 0.6178], ["Ti", 0.2728, 0.3124, 0.6306], ["O", 0.7063, 0.2267, 0.7992], ["O", 0.3637, 0.7498, 0.6043], ["O", 0.6469, 0.9014, 0.8837], ["O", 0.6137, 0.3388, 0.6041], ["Ti", 0.6555, 0.3448, 0.644], ["O", 0.1387, 0.4913, 0.7999], ["O", 0.1962, 0.5823, 0.694], ["Ti", 0.0383, 0.3554, 0.6336], ["B", 0.8522, 0.3643, 0.6816], ["B", 0.0636, 0.6462, 0.8459], ["O", 0.229, 0.21, 0.7473], ["O", 0.9453, 0.3481, 0.8904], ["B", 0.2335, 0.0906, 0.7446], ["B", 0.4816, 0.3288, 0.6123], ["B", 0.0463, 0.1314, 0.6634], ["O", 0.9979, 0.5193, 0.8576], ["O", 0.2439, 0.7381, 0.6445], ["B", 0.5013, 0.457, 0.7183], ["O", 0.8719, 0.7242, 0.9113], ["B", 0.7767, 0.951, 0.8043], ["B", 0.7478, 0.0297, 0.951], ["O", 0.8411, 0.9172, 0.9072], ["O", 0.0061, 0.0537, 0.687], ["B", 0.2566, 0.9302, 0.7163], ["O", 0.7644, 0.4519, 0.784], ["O", 0.8311, 0.1135, 0.7448], ["O", 0.8644, 0.6381, 0.6841], ["O", 0.2011, 0.7468, 0.8522], ["B", 0.6717, 0.1121, 0.6177], ["O", 0.2996, 0.6636, 0.9636], ["O", 0.4588, 0.4453, 0.6055], ["O", 0.4887, 0.1142, 0.8956], ["O", 0.4754, 0.605, 0.9616], ["O", 0.2405, 0.8486, 0.7388], ["B", 0.2406, 0.3104, 0.7294], ["B", 0.5478, 0.8686, 0.7026], ["O", 0.7225, 0.2989, 0.9043], ["B", 0.5841, 0.3498, 0.95], ["O", 0.9305, 0.8776, 0.7218], ["B", 0.7067, 0.0011, 0.7378], ["B", 0.0421, 0.814, 0.8197], ["O", 0.7848, 0.8329, 0.6856], ["B", 0.899, 0.1474, 0.7692], ["O", 0.6453, 0.1713, 0.6384], ["O", 0.5988, 0.5937, 0.716], ["O", 0.71, 0.7254, 0.8772], ["Ti", 0.78, 0.18, 0.828], ["B", 0.7869, 0.5553, 0.766], ["Ti", 0.3046, 0.7523, 0.6784], ["B", 0.8324, 0.7751, 0.7935], ["O", 0.7393, 0.8136, 0.802], ["O", 0.3721, 0.866, 0.8955], ["O", 0.1805, 0.1728, 0.6544], ["O", 0.8226, 0.7037, 0.6028], ["O", 0.6824, 0.8987, 0.9627], ["B", 0.9104, 0.9317, 0.6974], ["O", 0.9361, 0.7805, 0.6445], ["B", 0.2137, 0.8845, 0.764]]}, "structure_after_r2scan": {"lattice_angstrom": [[9.567, 5.524, 0.0], [-9.567, 5.524, 0.0], [0.0, 0.0, 49.303]], "sites_fractional": [["Ga", 0.0022, 0.494, 0.5706], ["Ga", 0.1651, 0.829, 0.568], ["Ga", 0.999, 0.991, 0.5722], ["Ga", 0.1615, 0.3265, 0.5687], ["Ga", 0.3329, 0.6707, 0.5669], ["Ga", 0.3338, 0.1682, 0.5693], ["Ga", 0.497, 0.4961, 0.5692], ["Ga", 0.6661, 0.827, 0.569], ["Ga", 0.5036, 0.003, 0.5662], ["Ga", 0.6639, 0.3362, 0.5678], ["Ga", 0.8343, 0.668, 0.5683], ["Ga", 0.8313, 0.1625, 0.5688], ["N", 0.1644, 0.6619, 0.5554], ["N", 0.3345, 0.9999, 0.5568], ["N", 0.163, 0.1594, 0.5567], ["N", 0.3302, 0.5001, 0.5573], ["N", 0.5018, 0.835, 0.5545], ["N", 0.4981, 0.3332, 0.5543], ["N", 0.6619, 0.6612, 0.5557], ["N", 0.8332, 0.9951, 0.5574], ["N", 0.6674, 0.1699, 0.5556], ["N", 0.8367, 0.4996, 0.5572], ["N", 0.0029, 0.832, 0.5551], ["N", 0.9967, 0.3266, 0.5556], ["Ga", 0.1656, 0.6656, 0.5162], ["Ga", 0.3331, 0.0005, 0.5166], ["Ga", 0.1655, 0.1646, 0.5171], ["Ga", 0.3331, 0.4997, 0.5168], ["Ga", 0.5007, 0.8335, 0.5155], ["Ga", 0.4996, 0.3334, 0.5158], ["Ga", 0.6657, 0.6657, 0.5164], ["Ga", 0.8341, 0.9993, 0.5173], ["Ga", 0.6674, 0.1678, 0.516], ["Ga", 0.8346, 0.5004, 0.5171], ["Ga", 0.0004, 0.834, 0.5164], ["Ga", 0.9997, 0.3328, 0.5165], ["N", 0.0, 0.5, 0.5034], ["N", 0.1667, 0.8333, 0.5034], ["N", 0.0, 0.0, 0.5034], ["N", 0.1667, 0.3333, 0.5034], ["N", 0.3333, 0.6667, 0.5034], ["N", 0.3333, 0.1667, 0.5034], ["N", 0.5, 0.5, 0.5034], ["N", 0.6667, 0.8333, 0.5034], ["N", 0.5, 0.0, 0.5034], ["N", 0.6667, 0.3333, 0.5034], ["N", 0.8333, 0.6667, 0.5034], ["N", 0.8333, 0.1667, 0.5034], ["Ga", 0.0, 0.5, 0.4637], ["Ga", 0.1667, 0.8333, 0.4637], ["Ga", 0.0, 0.0, 0.4637], ["Ga", 0.1667, 0.3333, 0.4637], ["Ga", 0.3333, 0.6667, 0.4637], ["Ga", 0.3333, 0.1667, 0.4637], ["Ga", 0.5, 0.5, 0.4637], ["Ga", 0.6667, 0.8333, 0.4637], ["Ga", 0.5, 0.0, 0.4637], ["Ga", 0.6667, 0.3333, 0.4637], ["Ga", 0.8333, 0.6667, 0.4637], ["Ga", 0.8333, 0.1667, 0.4637], ["N", 0.1667, 0.6667, 0.4507], ["N", 0.3333, 1.0, 0.4507], ["N", 0.1667, 0.1667, 0.4507], ["N", 0.3333, 0.5, 0.4507], ["N", 0.5, 0.8333, 0.4507], ["N", 0.5, 0.3333, 0.4507], ["N", 0.6667, 0.6667, 0.4507], ["N", 0.8333, 1.0, 0.4507], ["N", 0.6667, 0.1667, 0.4507], ["N", 0.8333, 0.5, 0.4507], ["N", 0.0, 0.8333, 0.4507], ["N", 1.0, 0.3333, 0.4507], ["Ga", 0.1667, 0.6667, 0.411], ["Ga", 0.3333, 1.0, 0.411], ["Ga", 0.1667, 0.1667, 0.411], ["Ga", 0.3333, 0.5, 0.411], ["Ga", 0.5, 0.8333, 0.411], ["Ga", 0.5, 0.3333, 0.411], ["Ga", 0.6667, 0.6667, 0.411], ["Ga", 0.8333, 1.0, 0.411], ["Ga", 0.6667, 0.1667, 0.411], ["Ga", 0.8333, 0.5, 0.411], ["Ga", 0.0, 0.8333, 0.411], ["Ga", 1.0, 0.3333, 0.411], ["N", 0.0, 0.5, 0.3981], ["N", 0.1667, 0.8333, 0.3981], ["N", 0.0, 0.0, 0.3981], ["N", 0.1667, 0.3333, 0.3981], ["N", 0.3333, 0.6667, 0.3981], ["N", 0.3333, 0.1667, 0.3981], ["N", 0.5, 0.5, 0.3981], ["N", 0.6667, 0.8333, 0.3981], ["N", 0.5, 0.0, 0.3981], ["N", 0.6667, 0.3333, 0.3981], ["N", 0.8333, 0.6667, 0.3981], ["N", 0.8333, 0.1667, 0.3981], ["Ga", 0.0, 0.5, 0.3584], ["Ga", 0.1667, 0.8333, 0.3584], ["Ga", 0.0, 0.0, 0.3584], ["Ga", 0.1667, 0.3333, 0.3584], ["Ga", 0.3333, 0.6667, 0.3584], ["Ga", 0.3333, 0.1667, 0.3584], ["Ga", 0.5, 0.5, 0.3584], ["Ga", 0.6667, 0.8333, 0.3584], ["Ga", 0.5, 0.0, 0.3584], ["Ga", 0.6667, 0.3333, 0.3584], ["Ga", 0.8333, 0.6667, 0.3584], ["Ga", 0.8333, 0.1667, 0.3584], ["N", 0.1667, 0.6667, 0.3454], ["N", 0.3333, 1.0, 0.3454], ["N", 0.1667, 0.1667, 0.3454], ["N", 0.3333, 0.5, 0.3454], ["N", 0.5, 0.8333, 0.3454], ["N", 0.5, 0.3333, 0.3454], ["N", 0.6667, 0.6667, 0.3454], ["N", 0.8333, 1.0, 0.3454], ["N", 0.6667, 0.1667, 0.3454], ["N", 0.8333, 0.5, 0.3454], ["N", 0.0, 0.8333, 0.3454], ["N", 1.0, 0.3333, 0.3454], ["H", 0.3333, 1.0, 0.3247], ["H", 0.1667, 0.1667, 0.3247], ["H", 0.3333, 0.5, 0.3247], ["H", 0.5, 0.8333, 0.3247], ["H", 0.6667, 0.6667, 0.3247], ["H", 0.6667, 0.1667, 0.3247], ["H", 0.8333, 0.5, 0.3247], ["H", 0.0, 0.8333, 0.3247], ["H", 1.0, 0.3333, 0.3247], ["Ga", 0.0003, 0.5, 0.0054], ["Ga", 0.1652, 0.8359, 0.9997], ["Ga", 0.0015, 0.0013, 0.0004], ["Ga", 0.1703, 0.3286, 0.9992], ["Ga", 0.3314, 0.6671, 0.9997], ["Ga", 0.3334, 0.166, 0.0039], ["Ga", 0.4972, 0.498, 0.0001], ["Ga", 0.6705, 0.8438, 0.9972], ["Ga", 0.4958, 0.0029, 0.999], ["Ga", 0.6673, 0.3302, 0.001], ["Ga", 0.836, 0.6666, 0.9978], ["Ga", 0.8319, 0.1634, 0.0001], ["N", 0.1654, 0.6688, 0.013], ["N", 0.331, 0.9988, 0.0153], ["N", 0.1671, 0.1657, 0.0155], ["N", 0.3322, 0.4992, 0.0126], ["N", 0.4995, 0.8354, 0.0115], ["N", 0.5011, 0.3346, 0.0136], ["N", 0.6677, 0.6693, 0.0102], ["N", 0.8365, 0.0005, 0.0139], ["N", 0.6656, 0.1642, 0.0134], ["N", 0.8334, 0.5003, 0.0132], ["N", 0.9974, 0.8314, 0.0126], ["N", 0.0035, 0.3335, 0.0119], ["Ga", 0.168, 0.6689, 0.053], ["Ga", 0.3334, 0.9995, 0.0536], ["Ga", 0.166, 0.1661, 0.0537], ["Ga", 0.333, 0.4995, 0.0523], ["Ga", 0.5009, 0.8346, 0.0515], ["Ga", 0.5, 0.3336, 0.0531], ["Ga", 0.6676, 0.6683, 0.0512], ["Ga", 0.8338, 0.9994, 0.0526], ["Ga", 0.6658, 0.1653, 0.0525], ["Ga", 0.8323, 0.5007, 0.0531], ["Ga", 0.9998, 0.8335, 0.0521], ["Ga", 0.0006, 0.3316, 0.0527], ["N", 0.0, 0.5, 0.0657], ["N", 0.1667, 0.8333, 0.0657], ["N", 0.0, 0.0, 0.0657], ["N", 0.1667, 0.3333, 0.0657], ["N", 0.3333, 0.6667, 0.0657], ["N", 0.3333, 0.1667, 0.0657], ["N", 0.5, 0.5, 0.0657], ["N", 0.6667, 0.8333, 0.0657], ["N", 0.5, 0.0, 0.0657], ["N", 0.6667, 0.3333, 0.0657], ["N", 0.8333, 0.6667, 0.0657], ["N", 0.8333, 0.1667, 0.0657], ["Ga", 0.0, 0.5, 0.1054], ["Ga", 0.1667, 0.8333, 0.1054], ["Ga", 0.0, 0.0, 0.1054], ["Ga", 0.1667, 0.3333, 0.1054], ["Ga", 0.3333, 0.6667, 0.1054], ["Ga", 0.3333, 0.1667, 0.1054], ["Ga", 0.5, 0.5, 0.1054], ["Ga", 0.6667, 0.8333, 0.1054], ["Ga", 0.5, 0.0, 0.1054], ["Ga", 0.6667, 0.3333, 0.1054], ["Ga", 0.8333, 0.6667, 0.1054], ["Ga", 0.8333, 0.1667, 0.1054], ["N", 0.1667, 0.6667, 0.1183], ["N", 0.3333, 1.0, 0.1183], ["N", 0.1667, 0.1667, 0.1183], ["N", 0.3333, 0.5, 0.1183], ["N", 0.5, 0.8333, 0.1183], ["N", 0.5, 0.3333, 0.1183], ["N", 0.6667, 0.6667, 0.1183], ["N", 0.8333, 1.0, 0.1183], ["N", 0.6667, 0.1667, 0.1183], ["N", 0.8333, 0.5, 0.1183], ["N", 0.0, 0.8333, 0.1183], ["N", 1.0, 0.3333, 0.1183], ["Ga", 0.1667, 0.6667, 0.158], ["Ga", 0.3333, 1.0, 0.158], ["Ga", 0.1667, 0.1667, 0.158], ["Ga", 0.3333, 0.5, 0.158], ["Ga", 0.5, 0.8333, 0.158], ["Ga", 0.5, 0.3333, 0.158], ["Ga", 0.6667, 0.6667, 0.158], ["Ga", 0.8333, 1.0, 0.158], ["Ga", 0.6667, 0.1667, 0.158], ["Ga", 0.8333, 0.5, 0.158], ["Ga", 0.0, 0.8333, 0.158], ["Ga", 1.0, 0.3333, 0.158], ["N", 0.0, 0.5, 0.171], ["N", 0.1667, 0.8333, 0.171], ["N", 0.0, 0.0, 0.171], ["N", 0.1667, 0.3333, 0.171], ["N", 0.3333, 0.6667, 0.171], ["N", 0.3333, 0.1667, 0.171], ["N", 0.5, 0.5, 0.171], ["N", 0.6667, 0.8333, 0.171], ["N", 0.5, 0.0, 0.171], ["N", 0.6667, 0.3333, 0.171], ["N", 0.8333, 0.6667, 0.171], ["N", 0.8333, 0.1667, 0.171], ["Ga", 0.0, 0.5, 0.2107], ["Ga", 0.1667, 0.8333, 0.2107], ["Ga", 0.0, 0.0, 0.2107], ["Ga", 0.1667, 0.3333, 0.2107], ["Ga", 0.3333, 0.6667, 0.2107], ["Ga", 0.3333, 0.1667, 0.2107], ["Ga", 0.5, 0.5, 0.2107], ["Ga", 0.6667, 0.8333, 0.2107], ["Ga", 0.5, 0.0, 0.2107], ["Ga", 0.6667, 0.3333, 0.2107], ["Ga", 0.8333, 0.6667, 0.2107], ["Ga", 0.8333, 0.1667, 0.2107], ["N", 0.1667, 0.6667, 0.2237], ["N", 0.3333, 1.0, 0.2237], ["N", 0.1667, 0.1667, 0.2237], ["N", 0.3333, 0.5, 0.2237], ["N", 0.5, 0.8333, 0.2237], ["N", 0.5, 0.3333, 0.2237], ["N", 0.6667, 0.6667, 0.2237], ["N", 0.8333, 1.0, 0.2237], ["N", 0.6667, 0.1667, 0.2237], ["N", 0.8333, 0.5, 0.2237], ["N", 0.0, 0.8333, 0.2237], ["N", 1.0, 0.3333, 0.2237], ["H", 0.3333, 1.0, 0.2444], ["H", 0.1667, 0.1667, 0.2444], ["H", 0.3333, 0.5, 0.2444], ["H", 0.5, 0.8333, 0.2444], ["H", 0.6667, 0.6667, 0.2444], ["H", 0.6667, 0.1667, 0.2444], ["H", 0.8333, 0.5, 0.2444], ["H", 0.0, 0.8333, 0.2444], ["H", 1.0, 0.3333, 0.2444], ["B", 0.8201, 0.3198, 0.8826], ["O", 0.5343, 0.8973, 0.6777], ["O", 0.45, 0.0351, 0.9648], ["O", 0.1754, 0.8101, 0.6046], ["Ti", 0.813, 0.7543, 0.7111], ["B", 0.9157, 0.8154, 0.6184], ["O", 0.1897, 0.9777, 0.8356], ["O", 0.7466, 0.0548, 0.821], ["B", 0.0653, 0.4222, 0.7981], ["O", 0.2136, 0.2908, 0.9652], ["B", 0.4385, 0.9977, 0.8864], ["O", 0.8333, 0.1596, 0.964], ["B", 0.7479, 0.3747, 0.7754], ["O", 0.434, 0.7878, 0.7699], ["O", 0.2297, 0.063, 0.7688], ["O", 0.6866, 0.6541, 0.9356], ["O", 0.1982, 0.5524, 0.877], ["O", 0.7344, 0.3459, 0.683], ["O", 0.9892, 0.9487, 0.6083], ["O", 0.987, 0.3532, 0.8204], ["B", 0.6043, 0.2404, 0.9095], ["Ti", 0.3702, 0.6885, 0.8873], ["B", 0.2616, 0.9328, 0.8512], ["B", 0.1779, 0.1541, 0.9624], ["O", 0.7973, 0.5349, 0.6437], ["O", 0.1481, 0.2949, 0.6055], ["O", 0.4003, 0.4857, 0.7287], ["O", 0.0489, 0.0423, 0.9644], ["O", 0.8495, 0.7434, 0.7756], ["O", 0.9154, 0.1177, 0.7866], ["O", 0.7943, 0.0472, 0.9226], ["O", 0.6727, 0.3301, 0.9645], ["O", 0.5009, 0.3365, 0.6435], ["O", 0.2998, 0.1199, 0.7223], ["O", 0.3646, 0.2045, 0.6056], ["B", 0.515, 0.8508, 0.6075], ["O", 0.7056, 0.0492, 0.7106], ["O", 0.5448, 0.3045, 0.9242], ["B", 0.641, 0.76, 0.8763], ["O", 0.2001, 0.8811, 0.9638], ["Ti", 0.2472, 0.7076, 0.7766], ["O", 0.1507, 0.6204, 0.747], ["O", 0.6541, 0.9844, 0.7573], ["O", 0.3791, 0.0269, 0.8645], ["O", 0.9965, 0.2002, 0.6517], ["O", 0.9535, 0.411, 0.66], ["B", 0.7874, 0.9512, 0.905], ["O", 0.6039, 0.8053, 0.6048], ["O", 0.1627, 0.3809, 0.7203], ["O", 0.3921, 0.6337, 0.9207], ["O", 0.4917, 0.8467, 0.7235], ["B", 0.8532, 0.6579, 0.6574], ["O", 0.8044, 0.1648, 0.6056], ["O", 0.9356, 0.4532, 0.7072], ["O", 0.2073, 0.8471, 0.7862], ["O", 0.5523, 0.9937, 0.6067], ["O", 0.5794, 0.437, 0.7155], ["B", 0.5731, 0.5744, 0.95], ["O", 0.7545, 0.2628, 0.8584], ["O", 0.5402, 0.4452, 0.9603], ["O", 0.3126, 0.9504, 0.6947], ["O", 0.0019, 0.741, 0.8316], ["B", 0.5256, 0.8708, 0.7506], ["O", 0.2379, 0.4571, 0.6445], ["O", 0.0369, 0.4731, 0.6058], ["O", 0.997, 0.9202, 0.8071], ["Ti", 0.1235, 0.5198, 0.7169], ["O", 0.8377, 0.6103, 0.7381], ["B", 0.3163, 0.0067, 0.9622], ["B", 0.3867, 0.637, 0.9479], ["B", 0.8365, 0.7713, 0.8977], ["O", 0.3008, 0.1334, 0.9642], ["B", 0.8217, 0.6692, 0.9376], ["O", 0.5072, 0.6828, 0.867], ["O", 0.871, 0.6576, 0.9617], ["O", 0.7141, 0.3362, 0.7486], ["B", 0.059, 0.4994, 0.8733], ["Ti", 0.7422, 0.4382, 0.7181], ["O", 0.0314, 0.3564, 0.7731], ["B", 0.2669, 0.7904, 0.6181], ["Ti", 0.2933, 0.341, 0.6297], ["O", 0.7281, 0.2797, 0.7948], ["O", 0.3671, 0.7593, 0.6044], ["O", 0.6785, 0.8899, 0.8868], ["O", 0.625, 0.3419, 0.6043], ["Ti", 0.6689, 0.3501, 0.6445], ["O", 0.1705, 0.5588, 0.7999], ["O", 0.2361, 0.6447, 0.6929], ["Ti", 0.0537, 0.3708, 0.6334], ["B", 0.8793, 0.3981, 0.6817], ["B", 0.0739, 0.6975, 0.8476], ["O", 0.2436, 0.2631, 0.7486], ["O", 0.9623, 0.3788, 0.8854], ["B", 0.2571, 0.1485, 0.7465], ["B", 0.4921, 0.3288, 0.6128], ["B", 0.082, 0.164, 0.6643], ["O", 0.0068, 0.5662, 0.8574], ["O", 0.2845, 0.8011, 0.6451], ["B", 0.5357, 0.5303, 0.7226], ["O", 0.8871, 0.6999, 0.9128], ["B", 0.8075, 0.0152, 0.8017], ["B", 0.7777, 0.0365, 0.9504], ["O", 0.884, 0.907, 0.9055], ["O", 0.0547, 0.0999, 0.6894], ["B", 0.2955, 0.9951, 0.7191], ["O", 0.8038, 0.5129, 0.7829], ["O", 0.8697, 0.1841, 0.7437], ["O", 0.8368, 0.644, 0.6858], ["O", 0.2109, 0.7909, 0.8542], ["B", 0.6813, 0.1165, 0.6184], ["O", 0.296, 0.6522, 0.9633], ["O", 0.4701, 0.4494, 0.6059], ["O", 0.5278, 0.1054, 0.9022], ["O", 0.4889, 0.6184, 0.9619], ["O", 0.2763, 0.9131, 0.7417], ["B", 0.2705, 0.3723, 0.7318], ["B", 0.5837, 0.9323, 0.7033], ["O", 0.7436, 0.3194, 0.9041], ["B", 0.5888, 0.3552, 0.9494], ["O", 0.9751, 0.9168, 0.7228], ["B", 0.7433, 0.0724, 0.7375], ["B", 0.0662, 0.8795, 0.8239], ["O", 0.8239, 0.8908, 0.6888], ["B", 0.9379, 0.2172, 0.7682], ["O", 0.6589, 0.1761, 0.6397], ["O", 0.6301, 0.6691, 0.7235], ["O", 0.7317, 0.708, 0.8786], ["Ti", 0.8004, 0.2393, 0.8246], ["B", 0.8317, 0.6221, 0.766], ["Ti", 0.343, 0.8196, 0.6793], ["B", 0.8728, 0.844, 0.794], ["O", 0.7722, 0.8789, 0.7982], ["O", 0.4051, 0.8646, 0.8926], ["O", 0.2127, 0.2021, 0.654], ["O", 0.8264, 0.7026, 0.6033], ["O", 0.7013, 0.9054, 0.962], ["B", 0.9557, 0.9793, 0.6999], ["O", 0.9229, 0.7877, 0.646], ["B", 0.2362, 0.9436, 0.7662]]}, "definitions": "The barrier for holes is the channel's valence edge less the insulator's, and that for electrons is the insulator's conduction edge less the channel's. By our own rule, the glass's valence edge passes over one filled level for every 20 anions, which in oxides usually puts it 0.2 to 0.7 eV under the highest, and with nitrogen can put it further. Its conduction edge passes over up to as many empty levels that are spread over fewer than ten atoms.", "run_times": ["r²SCAN and HSE06 on the channel's crystal (4 atoms): 11 s on 16 vCPUs (Intel Xeon).", "melt, quench and vibrations of the glass with PET-MAD, 6 runs (130 atoms): 1,421 to 1,975 s each on 4 vCPUs (Intel Xeon).", "r²SCAN relaxation of the glass in the DFT code, 6 runs (130 atoms): 247 to 1,695 s each on 16 vCPUs (AMD EPYC, Intel Xeon).", "levels of the glass in the DFT code, once with HSE06 and twice with dielectric-dependent PBE0, 6 runs (130 atoms): 277 to 676 s each on 16 vCPUs (AMD EPYC).", "melt and quench of the insulator on the channel with PET-MAD, 10 runs (307 atoms): 823 to 2,162 s each on 16 vCPUs (AMD EPYC, Intel Xeon).", "r²SCAN relaxation of the stack in the DFT code, 10 runs (397 atoms): 432 to 955 s each on 16 vCPUs (AMD EPYC, Intel Xeon)."]}